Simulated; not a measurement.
{"formula": "V2CSb", "space_group": "P6_3/mmc", "property": "electric field gradients and quadrupole couplings", "method": {"name": "r²SCAN", "program": "dft", "known_error": "In our tests on 74 crystals, none a known magnet or with a U, 83 quadrupole couplings lay typically 10% from the measured ones, but small ones can be far off, and in four salts with nearly degenerate d orbitals Fe's Mössbauer splittings were mostly 1.6 to 3 times too large."}, "notes": ["The gradients are for atoms at rest. Vzz is the tensor's principal value of largest size. A coupling is the size of eQVzz/h, for the isotope's tabulated quadrupole moment Q (Stone, IAEA, INDC(NDS)-0833, 2021).", "Spin–orbit coupling is left out, which can move the gradients at and beside Sb. In our tests it moved some heavy elements' by next to nothing, and Bi's in Bi₂Se₃ by over half.", "The gradients are those of the magnetic state, whose order, uneven filling of the orbitals or slight distortion can give a site a gradient or an asymmetry that the structure's symmetry forbids. Where it makes a site's atoms differ, the largest is given. An NQR line leaves out the hyperfine field of that order, which would split it.", "The remaining notes are on the crystal's structure and ground state.", "r²SCAN can give a metal moments that are too large, or that the real one lacks, and can choose the wrong order."], "caution": "Some of these results are doubtful; see the notes after them.", "values": {"sites": {"V": {"Vzz_1e21_V_per_m2": -0.29, "asymmetry": 0.0, "isotope": "51V", "quadrupole_coupling_size_MHz": 0.369, "highest_NQR_line_MHz": 0.079}, "C": {"Vzz_1e21_V_per_m2": 0.19, "asymmetry": 0.0}, "Sb": {"Vzz_1e21_V_per_m2": -26.1, "asymmetry": 0.0, "Vzz_axis": "along c", "isotope": "121Sb", "quadrupole_coupling_size_MHz": 343, "highest_NQR_line_MHz": 103}}}, "structure": {"cell": {"a": 3.166, "c": 12.564}, "sites": [["V", "4f", "1/3", "2/3", 0.5775], ["C", "2a", 0, 0, 0], ["Sb", "2c", "1/3", "2/3", 0.25]], "relaxed_in": "r²SCAN", "starting_structure": "a calculated one from the Open Quantum Materials Database"}, "ground_state": {"method": "r²SCAN", "program": "dft", "energy_above_hull_meV_per_atom": 124, "magnetic_order": "antiferromagnetic"}, "notes_on_the_results": {"notes": ["By Löwdin's projections, Sb's p orbital along the axis of Vzz holds 1.37 electrons, and the two across it 1.08 each on average. These counts move charge from anions to cations, so they compare only between sites with like neighbours, and to about 0.03 electron. In our tests such counts followed large changes of a gradient, but not always those of about 10%.", "At V and C, a coarser mesh of k-points may change the gradient by up to a quarter, or by 0.04 × 10²¹ V/m² where it is small."]}, "run_times": {"this_property": ["r²SCAN single point with electric field gradients, 2 runs (8 atoms, spin-polarised): 37 s (2,000 k-points) and 85 s (4,732 k-points) on 16 vCPUs (Intel Xeon).", "r²SCAN single point (8 atoms, 1,024 k-points, spin-polarised): 99 s on 4 vCPUs (Intel Xeon).", "Together these used 39 vCPU-minutes."]}}